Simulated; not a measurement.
{"material": "amorphous SiO₂/largely crystalline HfO₂ with an oxide layer of 50% P and 50% W", "family": "dipole layers between amorphous silica and largely crystalline hafnia", "design": {"dopant": "W", "codopant": "P", "share": 50}, "added_cations_1e14_per_cm2": {"P": 3.63, "W": 3.63}, "method": "Learned potentials made this structure. NEP89 quenched the two films, and PET-MAD relaxed them, and then, with every mass set to 25 u, melted the middle of the stack at 5000 K, held it at 3200 K for 4.5 ps, cooled it to 1400 K in 9 ps and then to 100 K, and relaxed it. r²SCAN at 500 eV (PAW, Γ point, dipole correction) then relaxed it for up to 12 steps, towards 0.12 eV/Å. Atoms tagged 0 stayed where the potentials put them, and those tagged 2 moved as one body. The undoped stacks' and crystalline oxides' values were calculated beforehand in the DFT code, with the same PAW files. A threshold shift is the vacuum step of a blank, which is the same stack with a layer of HfO₂, less this stack's. In trials with P alone, no chain of bonds joined the silica to the hafnia in 3 of 16 cells. The shift of such a cell is that of two separate faces with the oxide between them, and not of a bonded gate stack.", "check_against_measurements": "This method missed its check: for six elements, differences between mean shifts were 0.32 V off, where 0.25 was allowed and predicting no change gives 0.44. That supports a large change's direction, and not its size. The other quantities are unchecked. No measured shift was compared for P. No measured shift was compared for W.", "limits": "There is no silicon channel, gate metal or fixed charge, and the layer was put at the interface by hand. The potentials have no explicit long-range electrostatics. PET-MAD's energies favour large dipoles more than r²SCAN's do, so it probably exaggerates differences between layers. The slab's free faces can set its gap. The melt's height is fixed by an assumed volume for each oxide, which the added thickness mostly repeats.", "note": "This is one small glass. Its step scatters from glass to glass by 0.6 to 1.2 V, depending on the layer, so only the mean of many is a prediction. A state's shares are as the DFT code divides it among the atoms, and another division would give other shares.", "zero_of_the_shifts": "The blank only adds HfO₂ to HfO₂, which should shift nothing, yet its vacuum step lies 0.26 ± 0.05 V from that of the stack with no layer, for an unknown cause. So the zero of these shifts is unsure by about that much, and those from the blank were mostly more negative than the measured ones.", "threshold_shift_of_all_cells_V": {"mean": -0.335, "standard_error": 0.097, "cells": 124, "mean_from_the_stack_with_no_layer": -0.058}, "r2SCAN": {"vacuum_step_hafnia_less_silica_eV": 0.188, "slab_gap_eV": 2.842, "highest_filled_state_shares": {"Si": 0.0, "O": 0.95, "Hf": 0.04, "P": 0.0, "W": 0.0}, "lowest_empty_state_shares": {"Si": 0.02, "O": 0.39, "Hf": 0.01, "P": 0.01, "W": 0.58}, "threshold_shift_V": -0.585, "largest_force_left_eV_per_angstrom": 0.118, "dopants": {"P": {"effective_coordination_number": 4.16, "oxygen_bond_angstrom": 1.554, "share_of_its_oxygens_on_Si": 0.07, "share_of_its_oxygens_on_Hf": 0.67}, "W": {"effective_coordination_number": 4.37, "oxygen_bond_angstrom": 1.818, "share_of_its_oxygens_on_Si": 0.22, "share_of_its_oxygens_on_Hf": 0.61}}, "Si_O_Si_bridges": 46, "oxygens_on_one_Si": 5, "O_O_bonds": 0}, "structure_from_the_learned_potentials": {"cell_angstrom": [10.5, 10.5, 32.0], "elements": "Si O O Si Si Si Si O O Si Si O Si O O O O O O Si O O Si O O O O Si O Si O Si O O O O O O Si O O O Si O Si O Si Si O Si O Si Si O O Si O O O O O O O Si O Si O O O O O O O O O O Hf O O O O O O Hf Hf O Hf Hf Hf Hf O Hf O O Hf Hf Hf O O O O O O Hf Hf O O O O O O O Hf O O Hf O O O O O Hf O Hf O O O O O O O Hf O Hf O Hf Hf O O O Hf O Hf Hf O O O O P O O W W O O O O W P W O O P O O O P O O O O O O O", "tags": "111001111100101010001101100110101000101010111000011100101001101101110101111211211211111112111211211121221121112122111221211122121221121121112211111111111111111111111111111111", "positions_angstrom": [[10.0, 9.64, 14.294], [4.482, 4.521, 10.954], [1.758, 7.167, 13.408], [3.596, 3.694, 6.886], [5.059, 10.08, 8.706], [7.613, 4.836, 12.378], [1.989, 5.652, 12.95], [9.434, 9.86, 12.767], [8.408, 9.605, 15.065], [1.826, 8.6, 12.663], [6.963, 6.134, 8.474], [6.933, 4.547, 8.764], [9.865, 9.417, 11.233], [4.485, 0.013, 5.496], [6.139, 4.901, 13.043], [4.47, 0.942, 8.01], [2.514, 1.457, 13.054], [0.477, 1.61, 8.153], [4.698, 9.013, 7.558], [1.615, 8.083, 7.345], [3.498, 5.191, 13.329], [10.283, 5.85, 9.611], [4.222, 6.594, 6.839], [10.315, 3.869, 11.394], [7.669, 3.82, 11.104], [10.227, 4.294, 7.495], [6.672, 10.283, 8.873], [4.731, 9.366, 11.634], [4.666, 2.83, 12.97], [5.058, 1.201, 6.493], [2.311, 1.306, 17.696], [3.952, 9.093, 6.095], [10.054, 0.002, 10.033], [4.401, 7.62, 5.558], [2.312, 8.982, 6.136], [0.42, 6.954, 7.273], [0.868, 4.701, 13.641], [8.428, 6.353, 7.771], [4.346, 3.246, 9.924], [5.656, 6.439, 7.582], [0.795, 8.628, 11.398], [4.059, 3.789, 8.434], [3.885, 1.644, 12.215], [3.436, 2.129, 10.714], [7.179, 3.248, 9.668], [4.502, 2.638, 6.042], [7.608, 0.792, 7.974], [0.862, 3.185, 7.97], [8.03, 2.126, 8.845], [7.322, 7.633, 11.156], [10.467, 0.412, 15.274], [0.705, 4.8, 10.432], [9.959, 5.845, 8.012], [2.048, 3.235, 6.87], [8.599, 8.529, 10.777], [10.395, 0.1, 8.407], [6.744, 7.029, 9.785], [1.39, 3.783, 9.397], [3.802, 5.15, 6.238], [4.408, 9.585, 10.068], [4.85, 0.35, 12.28], [8.996, 0.065, 7.545], [8.738, 4.259, 13.406], [4.69, 4.395, 12.572], [0.916, 9.347, 8.146], [10.221, 3.733, 12.995], [5.78, 2.494, 9.924], [6.078, 8.472, 11.842], [6.688, 1.162, 6.658], [1.796, 5.567, 11.336], [2.917, 7.122, 7.754], [7.905, 6.398, 12.042], [3.636, 7.365, 22.952], [1.3, 3.549, 21.969], [9.332, 9.974, 21.726], [6.757, 0.228, 26.504], [9.228, 0.605, 19.97], [0.809, 0.891, 19.814], [8.687, 6.004, 24.864], [10.208, 4.97, 18.707], [7.907, 1.953, 19.15], [9.951, 3.964, 24.123], [5.801, 4.557, 21.225], [8.269, 8.184, 20.824], [2.231, 6.925, 21.322], [8.586, 6.73, 19.446], [4.976, 8.416, 18.83], [3.91, 3.412, 20.446], [0.176, 2.265, 23.05], [5.285, 5.804, 25.374], [9.133, 7.51, 22.648], [5.574, 2.307, 23.613], [6.308, 7.48, 20.16], [3.598, 9.396, 25.332], [5.98, 10.27, 21.658], [10.326, 5.904, 23.556], [7.624, 7.582, 24.158], [1.454, 8.676, 21.857], [2.547, 4.665, 16.895], [6.661, 6.506, 17.461], [6.67, 4.806, 26.348], [0.444, 5.937, 21.571], [0.39, 7.505, 24.628], [5.517, 9.847, 25.314], [5.252, 6.475, 21.685], [6.704, 8.444, 22.391], [7.431, 2.671, 24.414], [6.168, 6.15, 23.546], [8.648, 4.64, 21.294], [3.401, 5.148, 21.61], [2.009, 2.467, 24.249], [3.873, 7.368, 20.259], [2.762, 0.539, 24.076], [6.083, 7.875, 25.484], [10.384, 8.169, 14.99], [7.316, 3.307, 20.655], [5.445, 2.619, 19.449], [6.403, 0.26, 23.697], [4.643, 4.091, 24.351], [1.308, 6.991, 19.378], [3.531, 6.536, 25.876], [2.854, 4.02, 23.357], [4.625, 9.885, 20.173], [2.557, 10.294, 20.968], [8.566, 9.262, 24.775], [9.91, 0.796, 24.219], [2.996, 1.555, 19.955], [8.922, 2.391, 26.453], [4.021, 2.611, 22.302], [1.858, 5.63, 23.841], [4.478, 1.282, 24.9], [10.445, 4.281, 20.562], [7.254, 1.327, 16.441], [8.2, 0.92, 25.334], [4.198, 4.978, 19.045], [10.246, 9.33, 23.437], [8.324, 4.047, 25.549], [7.43, 9.935, 20.188], [1.455, 0.762, 22.408], [3.957, 10.373, 22.53], [2.481, 7.663, 24.632], [1.476, 9.594, 24.38], [0.367, 4.208, 17.019], [6.365, 2.686, 17.736], [9.148, 10.442, 17.859], [1.96, 3.488, 19.432], [9.527, 2.284, 21.252], [6.53, 1.779, 21.789], [3.561, 0.688, 16.955], [0.766, 8.404, 17.325], [7.315, 4.33, 18.743], [4.118, 5.324, 17.344], [1.384, 1.366, 14.534], [8.914, 4.644, 16.604], [2.075, 9.298, 19.194], [1.331, 2.772, 15.563], [5.433, 4.254, 16.671], [8.162, 5.793, 17.953], [1.634, 1.968, 18.996], [7.863, 10.173, 16.708], [1.235, 9.743, 13.684], [6.592, 9.235, 17.508], [10.443, 7.459, 16.343], [0.055, 2.212, 13.418], [10.085, 8.862, 19.563], [2.91, 0.597, 15.529], [0.9, 8.374, 18.936], [0.646, 6.153, 16.198], [3.384, 8.737, 12.265], [3.986, 9.845, 17.45], [4.072, 7.123, 17.358], [4.674, 1.712, 16.971], [9.042, 7.376, 16.915], [0.345, 2.472, 18.137]]}, "structure_after_r2SCAN": {"cell_angstrom": [10.5, 10.5, 32.0], "elements": "Si O O Si Si Si Si O O Si Si O Si O O O O O O Si O O Si O O O O Si O Si O Si O O O O O O Si O O O Si O Si O Si Si O Si O Si Si O O Si O O O O O O O Si O Si O O O O O O O O O O Hf O O O O O O Hf Hf O Hf Hf Hf Hf O Hf O O Hf Hf Hf O O O O O O Hf Hf O O O O O O O Hf O O Hf O O O O O Hf O Hf O O O O O O O Hf O Hf O Hf Hf O O O Hf O Hf Hf O O O O P O O W W O O O O W P W O O P O O O P O O O O O O O", "tags": "111001111100101010001101100110101000101010111000011100101001101101110101111211211211111112111211211121221121112122111221211122121221121121112211111111111111111111111111111111", "positions_angstrom": [[9.909, 9.604, 14.278], [4.497, 4.527, 10.949], [1.754, 7.172, 13.396], [3.596, 3.694, 6.886], [5.059, 10.08, 8.706], [7.611, 4.849, 12.376], [1.995, 5.66, 12.939], [9.399, 9.852, 12.735], [8.324, 9.524, 15.006], [1.807, 8.607, 12.657], [6.963, 6.134, 8.474], [6.933, 4.547, 8.764], [9.85, 9.409, 11.215], [4.485, 0.013, 5.496], [6.14, 4.909, 13.047], [4.47, 0.942, 8.01], [2.489, 1.446, 13.057], [0.477, 1.61, 8.153], [4.698, 9.013, 7.558], [1.615, 8.083, 7.345], [3.508, 5.216, 13.317], [10.29, 5.857, 9.604], [4.222, 6.594, 6.839], [10.306, 3.892, 11.386], [7.659, 3.825, 11.106], [10.227, 4.294, 7.495], [6.672, 10.283, 8.873], [4.717, 9.382, 11.634], [4.647, 2.843, 12.973], [5.058, 1.201, 6.493], [2.114, 1.198, 17.674], [3.952, 9.093, 6.095], [10.052, 0.004, 10.026], [4.401, 7.62, 5.558], [2.312, 8.982, 6.136], [0.42, 6.954, 7.273], [0.886, 4.69, 13.623], [8.428, 6.353, 7.771], [4.347, 3.25, 9.929], [5.656, 6.439, 7.582], [0.778, 8.619, 11.385], [4.059, 3.789, 8.434], [3.857, 1.655, 12.228], [3.425, 2.147, 10.721], [7.176, 3.249, 9.671], [4.502, 2.638, 6.042], [7.608, 0.792, 7.974], [0.862, 3.185, 7.97], [8.03, 2.126, 8.845], [7.308, 7.643, 11.144], [10.37, 0.388, 15.236], [0.707, 4.807, 10.429], [9.959, 5.845, 8.012], [2.048, 3.235, 6.87], [8.588, 8.525, 10.742], [10.395, 0.1, 8.407], [6.728, 7.031, 9.778], [1.39, 3.783, 9.397], [3.802, 5.15, 6.238], [4.4, 9.593, 10.063], [4.835, 0.366, 12.274], [8.996, 0.065, 7.545], [8.742, 4.29, 13.398], [4.694, 4.404, 12.57], [0.916, 9.347, 8.146], [10.214, 3.746, 12.986], [5.778, 2.492, 9.918], [6.067, 8.485, 11.83], [6.688, 1.162, 6.658], [1.805, 5.572, 11.323], [2.917, 7.122, 7.754], [7.894, 6.411, 12.028], [3.41, 7.29, 22.924], [1.081, 3.456, 21.908], [9.098, 9.881, 21.693], [6.519, 0.154, 26.464], [9.028, 0.509, 19.945], [0.609, 0.86, 19.801], [8.449, 5.93, 24.823], [10.089, 4.943, 18.681], [7.671, 1.79, 19.128], [9.713, 3.89, 24.082], [5.609, 4.478, 21.207], [8.051, 8.069, 20.758], [2.018, 6.868, 21.283], [8.392, 6.673, 19.329], [4.773, 8.379, 18.832], [3.729, 3.373, 20.392], [-0.058, 2.192, 23.022], [5.047, 5.73, 25.333], [8.901, 7.42, 22.605], [5.331, 2.242, 23.572], [6.104, 7.358, 20.095], [3.36, 9.322, 25.291], [5.789, 10.208, 21.628], [10.086, 5.832, 23.516], [7.386, 7.508, 24.117], [1.246, 8.61, 21.82], [2.54, 4.637, 16.835], [6.585, 6.256, 17.249], [6.432, 4.732, 26.307], [0.247, 5.858, 21.528], [0.152, 7.431, 24.587], [5.279, 9.773, 25.273], [5.044, 6.401, 21.647], [6.468, 8.345, 22.334], [7.193, 2.597, 24.374], [5.934, 6.074, 23.504], [8.446, 4.587, 21.254], [3.186, 5.092, 21.556], [1.771, 2.393, 24.208], [3.657, 7.339, 20.231], [2.524, 0.465, 24.036], [5.845, 7.801, 25.443], [10.338, 8.131, 14.938], [7.121, 3.226, 20.609], [5.281, 2.598, 19.416], [6.165, 0.186, 23.656], [4.405, 4.017, 24.31], [1.125, 6.959, 19.321], [3.293, 6.462, 25.835], [2.619, 3.949, 23.307], [4.435, 9.864, 20.151], [2.352, 10.257, 20.946], [8.328, 9.188, 24.734], [9.672, 0.722, 24.178], [2.797, 1.52, 19.929], [8.684, 2.317, 26.413], [3.797, 2.565, 22.249], [1.62, 5.556, 23.801], [4.24, 1.208, 24.86], [10.232, 4.218, 20.528], [7.048, 1.166, 16.393], [7.961, 0.846, 25.294], [4.112, 4.957, 19.009], [10.013, 9.251, 23.408], [8.086, 3.973, 25.508], [7.22, 9.82, 20.145], [1.225, 0.694, 22.377], [3.74, 10.322, 22.502], [2.243, 7.589, 24.591], [1.238, 9.52, 24.339], [0.379, 4.186, 17.044], [6.222, 2.545, 17.709], [8.96, 10.358, 17.812], [1.807, 3.458, 19.315], [9.278, 2.208, 21.213], [6.311, 1.712, 21.753], [3.383, 0.603, 16.956], [0.611, 8.411, 17.29], [7.276, 4.186, 18.666], [4.115, 5.277, 17.3], [1.304, 1.327, 14.507], [8.954, 4.553, 16.52], [1.887, 9.273, 19.176], [1.27, 2.705, 15.571], [5.348, 4.099, 16.638], [8.094, 5.66, 17.842], [1.441, 1.91, 18.957], [7.7, 10.029, 16.655], [1.19, 9.747, 13.66], [6.439, 9.069, 17.453], [10.359, 7.42, 16.297], [0.015, 2.215, 13.385], [9.9, 8.815, 19.524], [2.788, 0.516, 15.512], [0.721, 8.346, 18.897], [0.621, 6.143, 16.19], [3.362, 8.761, 12.255], [3.798, 9.753, 17.439], [4.047, 7.077, 17.316], [4.498, 1.614, 17.004], [8.944, 7.282, 16.819], [0.164, 2.411, 18.1]]}, "run_times": ["melt and quench of 2 cells with the learned potential PET-MAD, 64 runs (174 atoms): 2,220 to 6,675 s each on 4 vCPUs (AMD EPYC, Intel Xeon).", "r²SCAN relaxation, 128 runs (174 atoms): 137 to 687 s each on 16 vCPUs (AMD EPYC, Intel Xeon).", "HSE06 single point, 4 runs (174 atoms): 412 to 804 s each on 16 vCPUs (AMD EPYC, Intel Xeon)."]}